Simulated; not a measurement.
{"formula": "Cu5O2(AsO4)2", "space_group": "P-1", "property": "electric field gradients and quadrupole couplings", "method": {"name": "r²SCAN", "program": "dft", "known_error": "In our tests on 74 crystals, none a known magnet or with a U, 83 quadrupole couplings lay typically 10% from the measured ones, but small ones can be far off, and in four salts with nearly degenerate d orbitals Fe's Mössbauer splittings were mostly 1.6 to 3 times too large."}, "notes": ["The gradients are for atoms at rest. Vzz is the tensor's principal value of largest size. A coupling is the size of eQVzz/h, for the isotope's tabulated quadrupole moment Q (Stone, IAEA, INDC(NDS)-0833, 2021). A site's number counts its element's sites in the structure's order.", "The gradients are those of the magnetic state, whose order, uneven filling of the orbitals or slight distortion can give a site a gradient or an asymmetry that the structure's symmetry forbids. Where it makes a site's atoms differ, the largest is given. An NQR line leaves out the hyperfine field of that order, which would split it.", "The remaining notes are on the crystal's structure and ground state.", "r²SCAN can choose the wrong magnetic order, or give one to a crystal that really has none."], "caution": "Some of these results are doubtful; see the notes after them.", "structure": {"cell": {"a": 5.133, "b": 6.236, "c": 6.3, "alpha": 100.51, "beta": 96.12, "gamma": 95.13}, "sites": [["Cu", "1a", 0, 0, 0], ["Cu", "2i", 0.1396, 0.6632, 0.2206], ["Cu", "2i", 0.2586, 0.1238, 0.5563], ["As", "2i", 0.4088, 0.6636, 0.7716], ["O", "2i", 0.0174, 0.9424, 0.2849], ["O", "2i", 0.1962, 0.436, 0.6655], ["O", "2i", 0.2838, 0.3902, 0.1508], ["O", "2i", 0.2924, 0.8079, 0.9912], ["O", "2i", 0.4215, 0.8164, 0.5723]], "relaxed_in": "r²SCAN", "starting_structure": "a calculated one from the Materials Project"}, "values": {"sites": {"Cu1": {"Vzz_1e21_V_per_m2": -10.6, "asymmetry": 0.1, "Vzz_axis": "at 90° to its shortest bond (to O)", "isotope": "63Cu", "quadrupole_coupling_size_MHz": 56.6, "highest_NQR_line_MHz": 28.3}, "Cu2": {"Vzz_1e21_V_per_m2": -10.6, "asymmetry": 0.65, "Vzz_axis": "at 89° to its shortest bond (to O)", "isotope": "63Cu", "quadrupole_coupling_size_MHz": 56.2, "highest_NQR_line_MHz": 30.0}, "Cu3": {"Vzz_1e21_V_per_m2": 14.3, "asymmetry": 0.64, "Vzz_axis": "towards a neighbouring O", "isotope": "63Cu", "quadrupole_coupling_size_MHz": 76.3, "highest_NQR_line_MHz": 40.7}, "As": {"Vzz_1e21_V_per_m2": -2.43, "asymmetry": 0.12, "isotope": "75As", "quadrupole_coupling_size_MHz": 18.3, "highest_NQR_line_MHz": 9.17}, "O1": {"Vzz_1e21_V_per_m2": -4.03, "asymmetry": 0.97, "isotope": "17O", "quadrupole_coupling_size_MHz": 2.5, "highest_NQR_line_MHz": 0.664}, "O2": {"Vzz_1e21_V_per_m2": 13.2, "asymmetry": 0.59, "isotope": "17O", "quadrupole_coupling_size_MHz": 8.17, "highest_NQR_line_MHz": 2.32}, "O3": {"Vzz_1e21_V_per_m2": 13.5, "asymmetry": 0.5, "isotope": "17O", "quadrupole_coupling_size_MHz": 8.34, "highest_NQR_line_MHz": 2.39}, "O4": {"Vzz_1e21_V_per_m2": 12.5, "asymmetry": 0.56, "isotope": "17O", "quadrupole_coupling_size_MHz": 7.76, "highest_NQR_line_MHz": 2.21}, "O5": {"Vzz_1e21_V_per_m2": 12.2, "asymmetry": 0.38, "isotope": "17O", "quadrupole_coupling_size_MHz": 7.55, "highest_NQR_line_MHz": 2.21}}}, "ground_state": {"method": "r²SCAN", "program": "dft", "energy_above_hull_meV_per_atom": 15, "magnetic_order": "antiferromagnetic"}, "notes_on_the_results": {"notes": ["By Löwdin's projections, Cu1's d orbitals hold 9.28 electrons, and dxy + dx²−y² − (dxz + dyz)/2 − dz² is −0.59, with z along the axis of Vzz; Cu2's d orbitals hold 9.30 electrons, and dxy + dx²−y² − (dxz + dyz)/2 − dz² is −0.56, with z along the axis of Vzz; Cu3's d orbitals hold 9.29 electrons, and dxy + dx²−y² − (dxz + dyz)/2 − dz² is +0.56, with z along the axis of Vzz. These counts move charge from anions to cations, so they compare only between sites with like neighbours, and to about 0.03 electron. A positive imbalance makes Vzz more positive, but uneven p orbitals, which aren't counted, often outweigh it.", "Where the asymmetry is near 1, Vzz's sign and axis say little.", "The remaining notes are on the crystal's structure and ground state.", "Without a U, the gap in r²SCAN of a compound with moments on an open d shell can be several times too narrow."]}, "run_times": {"this_property": ["r²SCAN single point with electric field gradients (34 atoms, 120 k-points, spin-polarised): 57 s on 16 vCPUs (AMD EPYC).", "r²SCAN single point (34 atoms, 120 k-points, spin-polarised): 78 s on 16 vCPUs (AMD EPYC).", "Together these used 36 vCPU-minutes."]}}